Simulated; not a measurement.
{"formula": "C14H12O2", "space_group": "P-1", "property": "effective masses", "method": {"name": "r²SCAN+rVV10 without spin–orbit coupling or phonons, as the bare bands' conductivity masses, averaged over each edge's carriers at 300 K", "program": "The DFT code and BoltzTraP2 26.3.1"}, "notes": ["A carrier's mass is the harmonic mean over directions.", "The distance to the next band is the least at one k-point, among the states within 0.1 eV of the edge.", "A density-of-states mass gives the effective density of states at 300 K, and can lie under the conductivity mass where a band isn't parabolic.", "Coordinates of k are in the reciprocal axes of the conventional cell.", "The remaining notes are on the crystal's structure and ground state.", "In a crystal of molecules, the gap in r²SCAN+rVV10 was typically 35 to 45% narrower than by G₀W₀ in our tests."], "values": {"electron_mass_mₑ": 4.2, "electron_masses_by_direction_mₑ": {"at 32° from [1−11]": 2.2, "at 23° from [11−1]": 5.4, "at 3° from [1−1−1]": 15}, "electron_density_of_states_mass_mₑ": 4.8, "effective_density_of_conduction_states_at_300_K_per_cm3": 2.6e+20, "conduction_bottom_at": "zone-boundary point k = (0.5, 0.5, 0.5)", "distance_to_the_next_conduction_band_eV": 0.02, "hole_mass_mₑ": 8.2, "hole_masses_by_direction_mₑ": {"at 21° from the normal to the bc plane": 4.1, "at 5° from [110]": 10, "normal to the ab plane": 45}, "hole_density_of_states_mass_mₑ": 6.9, "effective_density_of_valence_states_at_300_K_per_cm3": 4.6e+20, "valence_top_at": "zone-boundary point k = (0.5, 0.5, 0)", "distance_to_the_next_valence_band_eV": 0.02}, "structure": {"cell": {"a": 4.877, "b": 9.436, "c": 11.6, "alpha": 66.46, "beta": 88.44, "gamma": 82.14}, "sites": [["C", "2i", 0.0049, 0.1672, 0.1811], ["C", "2i", 0.0183, 0.0742, 0.6211], ["C", "2i", 0.0523, 0.679, 0.2345], ["C", "2i", 0.0961, 0.6781, 0.8937], ["C", "2i", 0.0944, 0.8414, 0.1489], ["C", "2i", 0.1228, 0.9106, 0.705], ["C", "2i", 0.1542, 0.6059, 0.3523], ["C", "2i", 0.2422, 0.0864, 0.1374], ["C", "2i", 0.2592, 0.8586, 0.3484], ["C", "2i", 0.2943, 0.9115, 0.2058], ["C", "2i", 0.3153, 0.6818, 0.4144], ["C", "2i", 0.3183, 0.5999, 0.8561], ["C", "2i", 0.3486, 0.8315, 0.6688], ["C", "2i", 0.4453, 0.6773, 0.7434], ["H", "2i", -0.0022, 0.6225, 0.9823], ["H", "2i", 0.0694, 0.3805, 0.8046], ["H", "2i", 0.1064, 0.0837, 0.8771], ["H", "2i", 0.1197, 0.4862, 0.4072], ["H", "2i", 0.1797, 0.8423, 0.0605], ["H", "2i", 0.2625, 0.6456, 0.5133], ["H", "2i", 0.3946, 0.4788, 0.9141], ["H", "2i", 0.4109, 0.909, 0.3835], ["H", "2i", 0.3804, 0.3831, 0.2861], ["H", "2i", 0.4468, 0.8905, 0.5809], ["H", "2i", 0.5059, 0.8712, 0.1886], ["H", "2i", 0.4618, 0.3553, 0.5867], ["O", "2i", 0.1473, 0.1472, 0.5295], ["O", "2i", 0.376, 0.1578, 0.0474]], "relaxed_in": "r²SCAN+rVV10", "starting_structure": "a measured one from the Crystallography Open Database"}, "ground_state": {"method": "r²SCAN+rVV10", "program": "dft", "energy_above_hull_meV_per_atom": 191, "magnetic_order": "none"}, "notes_on_the_results": {"notes": ["The remaining notes are on the crystal's structure and ground state.", "Its volume ends 8% smaller than in the measured structure from which it began. The calculation leaves out thermal and zero-point expansion."], "on_the_method": {"known_error": "We have no test on crystals of molecules or on bands as narrow as its electrons' and holes', whose masses depend strongly on the functional, and whose real carriers often hop as small polarons."}}, "run_times": {"this_property": ["r²SCAN+rVV10 single point with band energies, 5 runs (56 atoms, 24 k-points): from 16 s (bands at 58 k-points) to 54 s (bands at 284 k-points) on 16 vCPUs (Intel Xeon), summing to 2.9 min.", "BoltzTraP2, band interpolation and Boltzmann transport (56 atoms, 8 bands, 373 irreducible k-points): 5 s on 4 vCPUs (AMD EPYC).", "Together these used 47 vCPU-minutes."]}}